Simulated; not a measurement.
{"formula": "C7H12O10SZn", "space_group": "Cc", "property": "effective masses", "method": {"name": "r²SCAN+rVV10 without spin–orbit coupling or phonons, as the bare bands' conductivity masses, averaged over each edge's carriers at 300 K", "program": "The DFT code and BoltzTraP2 26.3.1"}, "notes": ["A carrier's mass is the harmonic mean over directions.", "The distance to the next band is the least at one k-point, among the states within 0.1 eV of the edge.", "A density-of-states mass gives the effective density of states at 300 K, and can lie under the conductivity mass where a band isn't parabolic.", "Values are capped at 50 mₑ. A heavier mass is only rough, and the interpolation's noise can make it far too light.", "The remaining notes are on the crystal's structure and ground state.", "The gap in r²SCAN+rVV10 is typically 20 to 30% too narrow, by our tests."], "caution": "Some of these results are doubtful; see the notes after them.", "values": {"electron_mass_mₑ": 12, "electron_masses_by_direction_mₑ": {"along c": 4.2, "normal to the bc plane": "over 50", "along b": "over 50"}, "electron_density_of_states_mass_mₑ": 9.8, "effective_density_of_conduction_states_at_300_K_per_cm3": 7.7e+20, "conduction_bottom_at": "Γ", "distance_to_the_next_conduction_band_eV": 0.12, "hole_mass_mₑ": 34, "hole_masses_by_direction_mₑ": {"along c": 14, "along b": "over 50", "normal to the bc plane": "over 50"}, "hole_density_of_states_mass_mₑ": 15, "effective_density_of_valence_states_at_300_K_per_cm3": 1.4e+21, "valence_top_at": "Γ", "distance_to_the_next_valence_band_eV": 0.0}, "structure": {"cell": {"a": 10.362, "b": 16.147, "c": 6.982, "beta": 94.62}, "sites": [["Zn", "4a", -0.0032, 0.1059, -0.0024], ["H", "4a", 0.0701, 0.392, 0.0202], ["H", "4a", 0.1013, 0.2476, 0.1181], ["H", "4a", 0.1018, 0.2501, 0.8906], ["H", "4a", 0.1604, 0.4686, 0.5793], ["H", "4a", 0.2544, 0.1365, 0.3063], ["H", "4a", 0.2805, 0.3306, 0.3217], ["H", "4a", 0.2949, 0.1383, 0.8708], ["H", "4a", 0.2904, 0.3446, 0.7], ["H", "4a", 0.3916, 0.4561, 0.8938], ["H", "4a", 0.3964, 0.3103, 0.2004], ["H", "4a", 0.4164, 0.3214, 0.8214], ["H", "4a", 0.4571, 0.4608, 0.1028], ["C", "4a", 0.0113, 0.4462, 0.9866], ["C", "4a", 0.0609, 0.4756, 0.5201], ["C", "4a", 0.1706, 0.0022, 0.2787], ["C", "4a", 0.3049, 0.0059, 0.8651], ["C", "4a", 0.3562, 0.0848, 0.9015], ["C", "4a", 0.3839, 0.0644, 0.4063], ["C", "4a", 0.4829, 0.0938, 0.976], ["O", "4a", 0.0975, 0.0607, 0.7649], ["O", "4a", 0.102, 0.2137, 0.0023], ["O", "4a", 0.1293, 0.2927, 0.3434], ["O", "4a", 0.133, 0.309, 0.6883], ["O", "4a", 0.1346, 0.0737, 0.2183], ["O", "4a", 0.3421, 0.1416, 0.3735], ["O", "4a", 0.3642, 0.3516, 0.2872], ["O", "4a", 0.3805, 0.3626, 0.7281], ["O", "4a", 0.4034, 0.4924, 0.006], ["O", "4a", 0.4448, 0.2523, 0.0081], ["S", "4a", 0.051, 0.3075, 0.5068]], "relaxed_in": "r²SCAN+rVV10", "starting_structure": "a measured one from the Crystallography Open Database"}, "ground_state": {"method": "r²SCAN+rVV10", "program": "dft", "energy_above_hull_meV_per_atom": 108, "magnetic_order": "none"}, "notes_on_the_results": {"notes": ["Electrons, whose edge lies at Γ: 4.18 mₑ along c, 65 normal to the bc plane and 890 along b, with a harmonic mean of 11.7. Their density-of-states mass, with all bands and valleys, is 9.84 mₑ. At the edge's own wavevector, the next band lies 0.30 eV higher. Among the states within 0.1 eV of the edge, that vertical distance falls to about 0.12 eV.", "Holes, whose edge lies at Γ: 13.7 mₑ along c, 91 along b and 210 normal to the bc plane, with a harmonic mean of 33.9. Their density-of-states mass, with all bands and valleys, is 14.7 mₑ. At the edge's own wavevector, the next band lies 0.07 eV lower. Among the states within 0.1 eV of the edge, that vertical distance falls to zero."], "on_the_method": {"known_error": "We have no test on bands as narrow as its electrons' and holes', whose masses depend strongly on the functional, and whose real carriers often hop as small polarons."}}, "run_times": {"this_property": ["r²SCAN+rVV10 single point with band energies, 5 runs (62 atoms, 24 k-points): from 30 s (bands at 32 k-points) to 3.5 min (bands at 320 k-points) on 16 vCPUs (AMD EPYC), summing to 8.9 min.", "BoltzTraP2, band interpolation and Boltzmann transport (62 atoms, 4 bands, 184 irreducible k-points): 4 s on 4 vCPUs (AMD EPYC).", "Together these used 2.4 vCPU-hours."]}}